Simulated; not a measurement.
{"formula": "Y2RuAl", "space_group": "P4/mmm", "property": "plasma frequency and Fermi velocity", "method": {"name": "r²SCAN", "program": "The DFT code and BoltzTraP2 26.3.1", "known_error": "In our tests on 28 metals, its plasma frequencies missed the measured ones by 13% in the median and were mostly too high, most of all in the magnets Fe and FeSn, at 1.7 and 2.6 times the measured."}, "notes": ["BoltzTraP2 interpolated the bands from 1372 irreducible k-points. The sums over the Fermi surface are at 300 K, without spin–orbit coupling. The plasma frequency is Drude's, unscreened. All electrons are taken to have one mean free path λ, which isn't calculated. Correlations that make electrons heavier are left out."], "values": {"plasma_frequency_eV": 4.6, "rms_fermi_velocity_1e5_m_per_s": 6.23, "resistivity_times_mean_free_path_1e-16_ohm_m2": 15.0, "lowest_plasma_frequency_eV": 4.51, "highest_plasma_frequency_eV": 4.79, "resistivity_times_mean_free_path_along_best_axis_1e-16_ohm_m2": 14.6, "resistivity_times_mean_free_path_along_worst_axis_1e-16_ohm_m2": 15.2}, "structure": {"cell": {"a": 3.501, "c": 7.073}, "sites": [["Y", "2g", 0, 0, 0.2288], ["Ru", "1c", 0.5, 0.5, 0], ["Al", "1d", 0.5, 0.5, 0.5]], "relaxed_in": "r²SCAN", "starting_structure": "a calculated one from the Open Quantum Materials Database"}, "ground_state": {"method": "r²SCAN", "program": "dft", "energy_above_hull_meV_per_atom": 88, "magnetic_order": "none"}, "notes_on_the_results": {"notes": ["The plasma frequency is 4.51 eV in the ab plane and 4.79 along c, with a root mean square of 4.60. On their own k-mesh, these sums have 0.45 states per eV and atom at the Fermi level.", "The resistivity times λ is 15.2 × 10⁻¹⁶ Ω m² in the ab plane and 14.6 along c, with a harmonic mean of 15.0.", "The remaining notes are on the crystal's structure and ground state.", "Another structure of this formula, one built by analogy with a form of Ce₂RuAl, in space group P6_3cm, lies 26 meV per atom below the crystal."]}, "run_times": {"this_property": ["r²SCAN single point with band energies, 6 runs (4 atoms, 512 k-points): from 6 s (bands at 93 k-points) to 15 s (bands at 224 k-points) on 4 vCPUs (Intel Xeon), summing to 69 s.", "r²SCAN single point with band energies (4 atoms, 512 k-points, bands at 1,372 k-points): 13 s on 16 vCPUs (Intel Xeon).", "BoltzTraP2, band interpolation and Boltzmann transport, 4 runs (4 atoms, 3 bands): from 5 s (93 irreducible k-points) to 14 s (1,372 irreducible k-points) on 4 vCPUs (AMD EPYC), summing to 31 s.", "Together these used 10 vCPU-minutes."]}}